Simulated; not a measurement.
{"formula": "La5Pt2As", "space_group": "I4/mcm", "property": "electric field gradients and quadrupole couplings", "method": {"name": "r²SCAN", "program": "dft", "known_error": "In our tests on 74 crystals, 83 quadrupole couplings of various elements lay typically 10% from the measured ones, and within 25% four times in five, though small ones can be far off."}, "notes": ["The gradients are for atoms at rest. Vzz is the tensor's principal value of largest size. A coupling is the size of eQVzz/h, for the isotope's tabulated quadrupole moment Q (Stone, IAEA, INDC(NDS)-0833, 2021). A site's number counts its element's sites in the structure's order.", "Spin–orbit coupling is left out, which can move the gradients at and beside Pt. In our tests it moved some heavy elements' by next to nothing, and Bi's in Bi₂Se₃ by over half."], "caution": "Some of these results are doubtful; see the notes after them.", "values": {"sites": {"La1": {"Vzz_1e21_V_per_m2": 3.05, "asymmetry": 0.0, "isotope": "139La", "quadrupole_coupling_size_MHz": 15.2, "highest_NQR_line_MHz": 3.25}, "La2": {"Vzz_1e21_V_per_m2": 7.96, "asymmetry": 0.11, "isotope": "139La", "quadrupole_coupling_size_MHz": 39.7, "highest_NQR_line_MHz": 8.49}, "Pt": {"Vzz_1e21_V_per_m2": null}, "As": {"Vzz_1e21_V_per_m2": -3.21, "asymmetry": 0.0, "Vzz_axis": "along c (towards a neighbouring La)", "isotope": "75As", "quadrupole_coupling_size_MHz": 24.1, "highest_NQR_line_MHz": 12.1}}}, "structure": {"cell": {"a": 8.256, "c": 13.227}, "sites": [["La", "4c", 0, 0, 0], ["La", "16l", 0.1608, 0.6608, 0.142], ["Pt", "8h", 0.3638, 0.8638, 0], ["As", "4a", 0, 0, 0.25]], "relaxed_in": "r²SCAN", "starting_structure": "a guess, made by putting other elements into a structure that a learned potential had relaxed, and scaling its cell"}, "ground_state": {"method": "r²SCAN", "program": "dft", "energy_above_hull_meV_per_atom": 86, "magnetic_order": "none"}, "notes_on_the_results": {"notes": ["In 10²¹ V/m², Vzz comes out as +7.02 (asymmetry 0.37) at Pt. That isn't given as a value, since it's what is left of large parts that cancel, on which our codes have disagreed.", "By Löwdin's projections, As's p orbital along the axis of Vzz holds 1.33 electrons, and the two across it 1.30 each on average. These counts move charge from anions to cations, so they compare only between sites with like neighbours, and to about 0.03 electron. In our tests an imbalance of under 0.2 electron followed the gradient poorly.", "At La1 and La2, a coarser mesh of k-points may change the gradient by up to a quarter, or by 0.04 × 10²¹ V/m² where it is small."]}, "run_times": {"this_property": ["r²SCAN single point with electric field gradients (16 atoms, 432 k-points): 26 s on 16 vCPUs (Intel Xeon).", "r²SCAN single point with electric field gradients (16 atoms, 200 k-points): 45 s on 4 vCPUs (Intel Xeon).", "r²SCAN single point (16 atoms, 200 k-points): 75 s on 4 vCPUs (Intel Xeon).", "Together these used 15 vCPU-minutes."]}}